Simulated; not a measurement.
{"title": "On CuCl₂(001), one Cu atom takes 1 acnac in exchange for the surface's halide", "sort": "ligand exchange", "process": "A model of a step in thermal atomic layer etching. Materials and reagents are varied systematically, so this pair needn't be a known or workable etch.", "surface": "CuCl₂(001). The reacting atom is one of the top Cu atoms, chosen for its low coordination. It starts with 4 Cl as neighbours, of which no Cl is terminal.", "notation": "Each energy is that of its equation's right side less the left, so it's negative where energy is released. What isn't in square brackets is a gas. acnac is 4-iminopent-2-en-2-olate.", "series": [{"series": "On chlorides, heavier halides and chlorinated surfaces, a metal atom takes 1 acnac in exchange for the surface's halide", "what_changes": "the surface", "here": "CuCl₂(001)"}, {"series": "On CuCl₂(001), one Cu atom takes 1 of an anionic ligand in exchange for the surface's halide", "what_changes": "the ligand", "here": "acnac"}, {"series": "On CuCl₂(001), one Cu atom takes one acnac after another", "what_changes": "their number", "here": 1}], "method": {"slab": "The slab was cut from the crystal, at r²SCAN+rVV10's lattice, as a stoichiometric and nonpolar one whose ending the learned potential PET-MAD chose. Both its sides were relaxed in r²SCAN+rVV10 before its lowest atoms were held. Its ions start in high spin, all parallel. The searches for lower electronic states keep that order, and no Hubbard U is used. For this record DFT relaxed all but the 30 held atoms of the slab's 90 (Cu₃₀Cl₆₀), in a periodic cell of 13.04 by 13.04 Å at 101° (1.67 nm²) that is 27.5 Å high.", "dft": "Plane-wave PAW DFT in our DFT code, with a cutoff of 570 eV (around which the plane waves fade out), the Γ point alone, Gaussian smearing of 0.02 eV and a dipole correction. Each gas is one molecule in a box, at the same cutoff. Structures were converged on r²SCAN+rVV10's own forces, to 0.03 eV/Å unless a doubt says otherwise, by our optimiser, in which a learned potential only chooses the next point. Each energy is then a single point with a search for lower electronic states, magnetic ones included. The values in HSE06-D3(BJ), rev-vdW-DF2 and RPBE are such single points on r²SCAN+rVV10's structures, and not those methods' own minima or saddles. RPBE has no dispersion term, so can put a state that dispersion binds, as it does a large adsorbed molecule, far too high.", "search": "Each changed surface was searched with the potential PET-MAD-S 1.6, learned from r²SCAN without spin, with D3(BJ) added, in 144 to 480 relaxations from random starts, short hot dynamics, ligands placed anew and hops of anions. The lowest forms were then annealed and ranked again by a second learned potential, for further starts. Only forms in which every ligand is whole and bonded to the reacting atom, and no other metal atom has moved by over 1.6 Å, were counted. Those counts include a deeper search, from new starts and with more moves of anions, for the surface without its Cu atom and 2 Cl. The vacancy was also searched without the limit on moves, which gained 0.1 eV at most. Molecules' shapes and spins were searched with the learned potential OrbMol-v2. DFT relaxed the lowest one or few of each, and its own lowest is given. A lower form may exist.", "crystal": "The bulk crystal is CuCl₂ in the space group C2/m, relaxed in r²SCAN+rVV10, with a 7×7×4 mesh of k-points. It starts as a ferromagnet, and its largest moment in μB ends at 0.7 in HSE06-D3(BJ), 0.5 in RPBE, 0.5 in rev-vdW-DF2 and 0.6 in r²SCAN+rVV10."}, "known_errors": ["This sort missed our check against the temperatures at which chlorosilanes and TiCl₄ begin to etch fluoride powders, which tests only an order. Over 17 cases, the energy of an atom's whole removal from one flat face in r²SCAN+rVV10 put 28 of 38 like pairs (74%) in the measured order, where the mark was 75% and chance gives 50%. Those cases rest on seven slabs, and no other ligand or sort of surface was tested.", "A search with twice the effort and another seed led DFT to a form of one of the changed surfaces over 0.1 eV lower in 11 of 46 repeated cases (by up to 1.33 eV). Those repeats were made without any deeper search. On halides, slabs with 1.5 to 2.1 times the atoms changed 12 cases' energies by 0.076 eV on average (2.1% of their mean size), and by at most 0.22. VASP, on the same structures and where it found the same total moments, changed 26 cases' energies by 0.035 eV on average (1.3% of their mean size), and by at most 0.18. A finer k-mesh changed 24 cases' energies by 0.007 eV on average (0.2% of their mean size), and by at most 0.08.", "With two or more ligands on the atom, one search alone can miss a far lower form. ", "Molecules and crystals passed our check of the changes between like cases, against measured or tabulated enthalpies, which include the vibrations that these energies lack. r²SCAN+rVV10's mean errors, with their shares of the enthalpies' mean size, were 0.17 eV (5%) for 19 sublimations of halides, 0.10 eV (9%) for 13 gaseous dimers and adducts, 0.31 eV (33%) for 9 gas reactions that each exchange two to four F for Cl (half of it from InF₃ alone) and 0.33 eV (35%) for 4 reactions that form gaseous acetylacetonates. In the first two groups its values mostly lie above the enthalpies. On r²SCAN+rVV10's structures the four shares were 4, 8, 50 and 52% in HSE06-D3(BJ); 11, 10, 39 and 46% in rev-vdW-DF2; 43, 42, 41 and 53% in RPBE; 4, 5, 35 and 24% in ωB97M-V.", "Energies are electronic ones, extrapolated to no smearing, with no zero-point, thermal or entropy terms and no spin–orbit coupling. They hold for this slab and coverage, and the slab's size wasn't varied for this case.", "These are differences between minima. No barrier was calculated, nor any decomposition of the ligands, and each gas is the one written molecule, though some would condense or form larger ones."], "values": [{"quantity": "energy to take up the last ligand from its acid", "definition": "[the starting surface] + Hacnac → [the surface with 1 acnac on its Cu atom and 1 Cl fewer] + HCl", "eV": {"r²SCAN+rVV10": 0.96, "HSE06-D3(BJ)": 1.06, "rev-vdW-DF2": 0.41, "RPBE": 1.03}, "agreement": "The 3 methods with dispersion agree on the sign, and span 0.65 eV, or 68% of r²SCAN+rVV10's value. RPBE, without dispersion, has the same sign as r²SCAN+rVV10."}, {"quantity": "energy for the atom to leave with its ligands", "definition": "[the surface with 1 acnac on its Cu atom and 1 Cl fewer] → [the surface without its Cu atom and 2 Cl] + CuCl(acnac)", "eV": {"r²SCAN+rVV10": 2.03, "HSE06-D3(BJ)": 2.1, "rev-vdW-DF2": 2.04, "RPBE": 0.04}, "agreement": "The 3 methods with dispersion agree on the sign, and span 0.07 eV, or 3% of r²SCAN+rVV10's value. RPBE, without dispersion, has the same sign as r²SCAN+rVV10."}, {"quantity": "energy for the atom to leave as its plain halide", "definition": "[the starting surface] → [the surface without its Cu atom and 2 Cl] + CuCl₂", "eV": {"r²SCAN+rVV10": 3.57, "HSE06-D3(BJ)": 3.71, "rev-vdW-DF2": 2.79, "RPBE": 1.26}, "agreement": "The 3 methods with dispersion agree on the sign, and span 0.92 eV, or 26% of r²SCAN+rVV10's value. RPBE, without dispersion, has the same sign as r²SCAN+rVV10."}, {"quantity": "energy of the whole removal from this site", "definition": "[the starting surface] + Hacnac → [the surface without its Cu atom and 2 Cl] + CuCl(acnac) + HCl", "eV": {"r²SCAN+rVV10": 3.0, "HSE06-D3(BJ)": 3.16, "rev-vdW-DF2": 2.44, "RPBE": 1.07}, "agreement": "The 3 methods with dispersion agree on the sign, and span 0.72 eV, or 24% of r²SCAN+rVV10's value. RPBE, without dispersion, has the same sign as r²SCAN+rVV10."}, {"quantity": "energy of the whole removal from the bulk crystal", "definition": "[one Cu atom's share of the bulk crystal] + Hacnac → CuCl(acnac) + HCl", "eV": {"r²SCAN+rVV10": 1.44, "HSE06-D3(BJ)": 1.56, "rev-vdW-DF2": 1.22, "RPBE": 0.35}, "agreement": "The 3 methods with dispersion agree on the sign, and span 0.34 eV, or 24% of r²SCAN+rVV10's value. RPBE, without dispersion, has the same sign as r²SCAN+rVV10."}], "notes": ["In 4 of the slabs the program warned of a lower magnetic state than the order that is kept.", "In RPBE and rev-vdW-DF2 a slab has next to no gap where r²SCAN+rVV10 gives it one, so those values are less sure.", "HSE06-D3(BJ)'s values are less sure, since the program warned of the surface with 1 acnac on its Cu atom and 1 Cl fewer and the surface without its Cu atom and 2 Cl (lower energy magnetic state).", "rev-vdW-DF2's values are less sure, since the program warned of the starting surface, the surface with 1 acnac on its Cu atom and 1 Cl fewer, the surface without its Cu atom and 2 Cl and CuCl₂ (lower energy magnetic state, changed order, unconfirmed state, fractionally occupied shell).", "RPBE's values are less sure, since the program warned of the starting surface, the surface with 1 acnac on its Cu atom and 1 Cl fewer, the surface without its Cu atom and 2 Cl and CuCl₂ (lower energy magnetic state, changed orbitals)."], "states": {"about": "All of these are r²SCAN+rVV10's, unless a key names another method. An atom's number is its place in the cell, and a bonded neighbour is any atom within about 1.3 times the sum of the covalent radii. Atoms' moments are Hirshfeld's. A slab's gap and edges are those of the whole thin slab at its k-points, surface states and underside included, so they aren't the material's own. Where a molecule has no bound empty level, its LUMO is a state of its box. The dipole is the whole cell's, and is positive where its positive end is on top. Numbers differ from state to state. Positions are those of the reacting atom, its ligands and their bonded neighbours, or of the atoms around a vacancy, with the vacuum along +z.", "each": [{"state": "the starting surface", "formula": "Cu₃₀Cl₆₀", "bonded_neighbours_Å": {"Cu22": "Cl46 2.28, Cl54 2.28, Cl73 2.28, Cl81 2.28"}, "bonds_that_tie_it_to_the_surface_Å": {"Cu22": [2.28, 2.28, 2.28, 2.28]}, "bader_charges_e": {"Cu22": 1.01}, "moments_muB": {"cell": 30.0, "Cu22": 0.58, "sizes on the other Cu": "0.58 to 0.58"}, "gap_eV": {"r²SCAN+rVV10": 0.87, "HSE06-D3(BJ)": 2.53}, "band_edges_from_the_vacuum_eV": {"r²SCAN+rVV10": {"highest_filled": -7.12, "lowest_empty": -6.25}, "HSE06-D3(BJ)": {"highest_filled": -7.99, "lowest_empty": -5.46}}, "dipole_e_Å": 0.0, "positions_Å": "Cu22 5.84 7.99 13.11; Cl46 7.50 8.77 11.75; Cl54 5.40 6.21 11.75; Cl73 6.27 9.77 14.47; Cl81 4.18 7.21 14.47"}, {"state": "the surface with 1 acnac on its Cu atom and 1 Cl fewer", "formula": "Cu₃₀C₅H₈NOCl₅₉", "other_starts_relaxed_by_dft_lie_higher_by_eV": [0.12, 0.33, 0.4], "bonded_neighbours_Å": {"Cu22": "N96 1.89, O90 2.00, Cl46 2.26, Cl80 2.33"}, "bonds_that_tie_it_to_the_surface_Å": {"Cu22": [2.26, 2.33]}, "ligands'_bonds_to_metal_atoms_Å": ["acnac: O90–Cu18 2.02, O90–Cu22 2.00, N96–Cu22 1.89"], "rise_from_its_starting_place_Å": 1.81, "bader_charges_e": {"Cu22": 1.09, "O90": -1.18, "N96": -1.25, "sum over the ligands": -0.41}, "moments_muB": {"cell": 30.0, "Cu22": 0.62, "sizes on the other Cu": "0.57 to 0.60"}, "gap_eV": {"r²SCAN+rVV10": 0.68, "HSE06-D3(BJ)": 2.23}, "band_edges_from_the_vacuum_eV": {"r²SCAN+rVV10": {"highest_filled": -5.74, "lowest_empty": -5.06}, "HSE06-D3(BJ)": {"highest_filled": -6.46, "lowest_empty": -4.24}}, "dipole_e_Å": 1.28, "positions_Å": "Cu18 8.14 10.52 14.01; Cu22 6.15 8.28 14.92; Cl46 6.88 9.02 12.92; Cl80 4.10 7.37 14.27; O90 7.33 9.71 15.68; C91 7.81 9.70 16.90; C92 8.84 10.72 17.26; C93 7.37 8.84 17.88; C94 6.36 7.85 17.76; C95 5.98 7.10 19.00; N96 5.77 7.58 16.63; H97 8.38 11.71 17.31; H98 9.63 10.77 16.52; H99 9.27 10.49 18.24; H100 7.82 8.95 18.85; H101 6.85 6.56 19.38; H102 5.67 7.80 19.78; H103 5.18 6.39 18.81; H104 5.04 6.88 16.68"}, {"state": "Hacnac", "formula": "C₅H₉NO", "bonded_neighbours_Å": {"H1": "N8 1.02"}, "bader_charges_e": {"H1": 0.51, "O2": -1.21, "N8": -1.28}}, {"state": "HCl", "formula": "HCl", "bonded_neighbours_Å": {"H1": "Cl2 1.28"}, "bader_charges_e": {"H1": 0.29, "Cl2": -0.29}}, {"state": "the surface without its Cu atom and 2 Cl", "formula": "Cu₂₉Cl₅₈", "other_starts_relaxed_by_dft_lie_higher_by_eV": [0.18, 0.59], "bonded_neighbours_Å": {"Cl53": "Cu24 2.13, Cu10 2.65", "Cl45": "Cu18 2.13, Cu6 2.65", "Cu24": "Cl53 2.13, Cl84 2.23, Cl61 2.26, Cl81 2.55", "Cu18": "Cl45 2.13, Cl69 2.23, Cl39 2.26, Cl70 2.55", "Cu10": "Cl54 2.27, Cl51 2.28, Cl62 2.29, Cl59 2.32, Cl53 2.65", "Cu6": "Cl54 2.27, Cl51 2.28, Cl46 2.29, Cl43 2.32, Cl45 2.65"}, "moments_muB": {"cell": 29.0, "sizes on the other Cu": "0.57 to 0.59"}, "gap_eV": {"r²SCAN+rVV10": 0.5, "HSE06-D3(BJ)": 2.05}, "dipole_e_Å": 0.07, "positions_Å": "Cu6 9.26 7.32 13.03; Cu10 7.19 4.78 13.03; Cu18 7.91 10.75 12.78; Cu24 3.55 5.42 12.78; Cl45 7.45 8.87 11.88; Cl53 5.30 6.25 11.88"}, {"state": "CuCl(acnac)", "formula": "CuC₅H₈NOCl", "bonded_neighbours_Å": {"Cu1": "O3 1.84, N9 1.87, Cl2 2.09"}, "bader_charges_e": {"Cu1": 1.03, "Cl2": -0.6, "O3": -1.17, "N9": -1.24}, "moments_muB": {"molecule": 1.0, "Cu1": 0.6, "Cl2": 0.13, "O3": 0.12, "N9": 0.11}, "homo_lumo_gap_eV": {"r²SCAN+rVV10": 1.42, "HSE06-D3(BJ)": 2.92}, "positions_Å": "Cu1 9.38 10.87 10.50; Cl2 9.79 12.61 11.58; O3 9.59 10.03 8.87; C4 9.16 8.86 8.57; C5 9.47 8.43 7.16; C6 8.47 8.02 9.42; C7 8.13 8.34 10.76; C8 7.38 7.31 11.55; N9 8.45 9.47 11.32; H10 10.55 8.44 7.01; H11 9.09 7.44 6.95; H12 9.05 9.15 6.46; H13 8.16 7.06 9.05; H14 7.96 6.38 11.61; H15 7.16 7.65 12.56; H16 6.44 7.06 11.05; H17 8.15 9.58 12.28"}, {"state": "CuCl₂", "formula": "CuCl₂", "bonded_neighbours_Å": {"Cu1": "Cl2 2.03, Cl3 2.03"}, "bader_charges_e": {"Cu1": 0.87, "Cl3": -0.43}, "moments_muB": {"molecule": 1.0, "Cu1": 0.49, "Cl2": 0.26, "Cl3": 0.26}}]}, "run_times": ["r²SCAN+rVV10 relaxation in our DFT code, with the learned potential PET-MAD choosing the steps, 12 runs (87 to 104 atoms): 189 to 2,291 s each on 16 vCPUs (AMD EPYC, Intel Xeon).", "r²SCAN+rVV10 single point in our DFT code, with a search for lower electronic states, 12 runs (87 to 104 atoms): 120 to 784 s each on 16 vCPUs (AMD EPYC, Intel Xeon).", "search for low forms with the learned potential PET-MAD and D3(BJ), 5 runs (87 to 104 atoms): 787 to 1,837 s each on 16 vCPUs (AMD EPYC, Intel Xeon).", "search for low forms with the learned potential PET-MAD and D3(BJ) (90 atoms): 885 s on 32 vCPUs (Intel Xeon).", "rev-vdW-DF2 single point in our DFT code, with a search for lower electronic states, 4 runs (87 to 104 atoms): 92 to 593 s each on 16 vCPUs (AMD EPYC).", "RPBE single point in our DFT code, with a search for lower electronic states, 4 runs (87 to 104 atoms): 75 to 221 s each on 16 vCPUs (AMD EPYC, Intel Xeon).", "HSE06-D3(BJ) single point in our DFT code, with a search for lower electronic states, 3 runs (87 to 90 atoms): 19 to 24 s each on one H200.", "anneals by molecular dynamics, and relaxations with a learned potential, and not DFT, 3 runs (87 to 104 atoms): 73 to 106 s each on one shared H100.", "HSE06-D3(BJ) single point in our DFT code, with a search for lower electronic states (104 atoms): 28 s on one H100.", "search for a molecule's low forms with the learned potential OrbMol-v2, 4 runs (2 to 17 atoms): 9 to 68 s each on 8 vCPUs (AMD EPYC, Intel Xeon).", "r²SCAN+rVV10 relaxation of a molecule in our DFT code, with the learned potential OrbMol-v2 choosing the steps, 4 runs (2 to 17 atoms): 13 to 299 s each on 16 vCPUs (AMD EPYC, Intel Xeon).", "r²SCAN+rVV10 single point of a molecule in our DFT code, with a search for lower electronic states, 3 runs (2 to 16 atoms): 37 to 78 s each on 8 vCPUs (AMD EPYC).", "rev-vdW-DF2 single point of a molecule in our DFT code, with a search for lower electronic states, 3 runs (2 to 16 atoms): 21 to 66 s each on 8 vCPUs (AMD EPYC).", "RPBE single point of a molecule in our DFT code, with a search for lower electronic states, 3 runs (2 to 16 atoms): 9 to 74 s each on 8 vCPUs (AMD EPYC).", "HSE06-D3(BJ) single point of a molecule in our DFT code, with a search for lower electronic states, 2 runs (3 to 16 atoms): 17 to 19 s each on one H200.", "ωB97M-V single point of a molecule in our DFT code, with a search for lower electronic states, 2 runs (3 to 16 atoms): 19 to 20 s each on one H200.", "HSE06-D3(BJ) single point of a molecule in our DFT code, with a search for lower electronic states (2 atoms): 17 s on 8 vCPUs (AMD EPYC).", "ωB97M-V single point of a molecule in our DFT code, with a search for lower electronic states (2 atoms): 60 s on 8 vCPUs (AMD EPYC).", "r²SCAN+rVV10 single point of a molecule in our DFT code, with a search for lower electronic states (17 atoms): 153 s on 16 vCPUs (Intel Xeon).", "rev-vdW-DF2 single point of a molecule in our DFT code, with a search for lower electronic states (17 atoms): 139 s on 16 vCPUs (Intel Xeon).", "RPBE single point of a molecule in our DFT code, with a search for lower electronic states (17 atoms): 64 s on 16 vCPUs (Intel Xeon).", "HSE06-D3(BJ) single point of a molecule in our DFT code, with a search for lower electronic states (17 atoms): 16 s on one H100.", "ωB97M-V single point of a molecule in our DFT code, with a search for lower electronic states (17 atoms): 26 s on one H100.", "r²SCAN+rVV10 single point of the bulk crystal in our DFT code, with a search for lower electronic states (3 atoms): 8 s on 16 vCPUs (AMD EPYC).", "rev-vdW-DF2 single point of the bulk crystal in our DFT code, with a search for lower electronic states (3 atoms): 7 s on 16 vCPUs (AMD EPYC).", "RPBE single point of the bulk crystal in our DFT code, with a search for lower electronic states (3 atoms): 7 s on 16 vCPUs (AMD EPYC).", "HSE06-D3(BJ) single point of the bulk crystal in our DFT code, with a search for lower electronic states (3 atoms): 12 s on one H100."]}